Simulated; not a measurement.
{"formula": "Ba2P2TeO9", "space_group": "P-1", "property": "point defect", "of": {"defect": "C on O's site", "site": ["O", "2i", 0.4688, 0.6999, 0.8051]}, "method": {"name": "r²SCAN supercell at one k-point, searched from several starting structures in PBEsol, relaxed in VASP, given its energies by single points in our DFT code, corrected for its size, and set against HSE06's band edges", "program": "VASP 6.6.1 for the supercells' structures, with our DFT code for their energies, our DFT code for the band edges and the permittivity, and pydefect 0.10.1 for the correction", "known_error": "Twenty-four acceptors' levels were 0.26 eV from measured ones on average, and mostly too deep; formation energies were 0.5 eV off for Schottky and Frenkel pairs, nearly all in halides, and a like calculation of neutral oxygen vacancies was 0.8 eV off. All those tests but the oxygen vacancies' had VASP's energies for the supercells, and not our DFT code's. The cells weren't relaxed again in our DFT code, which would usually change the energies only slightly."}, "notes": ["The remaining notes are on the crystal's structure and ground state.", "The gap in r²SCAN is typically 20 to 30% too narrow, by our tests."], "caution": "Some of these results are doubtful; see the notes after them.", "values": {"host_band_gap_eV": 5.16, "stable_charges": null, "transition_levels": [{"charges": "+4/+2", "above_valence_band_eV": null, "below_conduction_band_eV": null}, {"charges": "+2/+1", "above_valence_band_eV": null, "below_conduction_band_eV": null}, {"charges": "+1/-1", "above_valence_band_eV": 2.77, "below_conduction_band_eV": 2.39}, {"charges": "-1/-2", "above_valence_band_eV": 3.2, "below_conduction_band_eV": 1.96}], "formation_energy_with_fermi_level_at_valence_band_top_eV": {"+4": null, "+3": null, "+2": null, "+1": 3.46, "0": 6.25, "-1": 9.01, "-2": 12.2}, "formation_energy_with_fermi_level_in_mid_gap_eV": null, "growth_for_these_energies": {"favours_the_defect": "most", "chemical_potentials_from_elements_at_0_K_eV": {"C": -0.79, "O": -1.65}, "in_equilibrium_with": ["elemental Te", "solid Ba₂P₂O₇ from the Materials Project", "solid CO₂ from the Materials Project"]}, "unpaired_electrons": {"+4": 0, "+2": 0, "+1": 1, "-1": 1, "-2": 0}}, "structure": {"cell": {"a": 6.955, "b": 7.407, "c": 8.934, "alpha": 76.84, "beta": 80.1, "gamma": 75.66}, "sites": [["Ba", "2i", 0.1027, 0.3834, 0.2434], ["Ba", "2i", 0.3673, 0.8052, 0.4173], ["P", "2i", 0.1381, 0.1213, 0.6463], ["P", "2i", 0.3775, 0.5193, 0.8172], ["Te", "2i", 0.3525, 0.8883, 0.9555], ["O", "2i", 0.0366, 0.7083, 0.3494], ["O", "2i", 0.0687, 0.9352, 0.6745], ["O", "2i", 0.199, 0.5261, 0.94], ["O", "2i", 0.2767, 0.1104, 0.7763], ["O", "2i", 0.2799, 0.149, 0.4942], ["O", "2i", 0.3302, 0.5211, 0.6568], ["O", "2i", 0.3792, 0.0726, 0.0998], ["O", "2i", 0.4476, 0.6544, 0.1439], ["O", "2i", 0.4688, 0.6999, 0.8051]], "relaxed_in": "r²SCAN", "starting_structure": "a calculated one from the Materials Project"}, "ground_state": {"method": "r²SCAN", "program": "our DFT code", "energy_above_hull_meV_per_atom": 0, "magnetic_order": "none"}, "notes_on_the_results": {"notes": ["Charges from +4 to −2 were calculated, in a supercell of 84 atoms whose images lie 10.3 Å apart. There, at one mean-value k-point, away from Γ, VASP relaxed 25 defect structures with PBEsol, and then, with r²SCAN, the best at each charge that the defect held. A relaxation stops, often at its first step in the second functional, once it is predicted to gain under 4 meV more in the first or 8 meV in the second, and that gain is counted. One that runs out of steps may have up to 50 meV left. The size correction (after Kumagai and Oba) uses a static permittivity of 8.0 to 15.3 by axis. Of three sites it is on the one that is lowest at a charge of −2, by 3.05 and 3.58 eV in PBEsol. Its other charges were started only there, and on another site its levels may differ. Of the nine sites that O has, only three were calculated.", "Aligned by the mean electrostatic potential, HSE06's valence-band top lies 0.75 eV below r²SCAN's, and its conduction-band bottom 0.31 eV above r²SCAN's, whose gap is 4.10 eV with the supercell's settings. These values leave out spin–orbit coupling, which narrows the ground state's gap by 0.03 eV. Unless it is said below, a deep level stays put while those edges move, so its depth changes by that edge's shift.", "The formation energies and levels are from single points in our DFT code with r²SCAN, at the same k-point, on the structures that VASP relaxed: the perfect cell's and the defect's at charges of +4, +3, +2, +1, 0, −1 and −2. The elements' energies are our DFT code's too, as the chemical potentials are. The structures, the spins, the orbitals that decide which states count and the relaxation that follows a capture are VASP's. So are r²SCAN's own gap and band edges above.", "The level (+1/−1) takes more than one electron at once, but there the charge 0 lies 0.02 eV higher, so near that a negative U isn't shown.", "At a charge of −2, it has 1 P at 1.70 Å and 1 Te at 1.92 Å, where O had 1 P at 1.59 Å and 1 Te at 2.08 Å, and lies 0.3 Å off the site. At a charge of −1, with one unpaired electron and 68% of the atoms' spin on one C, it has 1 P at 1.74 Å and 1 Te at 2.04 Å, where O had 1 P at 1.59 Å and 1 Te at 2.08 Å. At a charge of +1, with one unpaired electron and 63% of the atoms' spin on one C, it has 1 O at 1.41 Å and 1 Te at 2.16 Å, where O had 1 P at 1.59 Å and 1 Te at 2.08 Å (of which 1 P is now 1.79 Å away), and lies 0.9 Å off the site, and one O atom has moved 0.8 Å towards the defect's site. At a charge of +4, it has 1 O at 1.14 Å, where O had 1 P at 1.59 Å and 1 Te at 2.08 Å (of which 1 P is now 3.16 Å away and 1 Te is now 2.73 Å away), and lies 2.1 Å off the site, and 2 P atoms have moved 1.1 to 1.3 Å off their sites.", "Where this defect's charge is +4 or +3, an atom has left its site, or a carrier lies some way off, so the defect has no clear centre. The size correction's point charge is then put at whichever of several places, among the defect's parts, makes the correction largest. One point charge describes so extended a defect only roughly, so those energies and their levels are less sure.", "The closed shell at a charge of +2 came out unstable beside a stable open one, from whose structure it wasn't started. So a lower form or spin of it may have been missed, and its energy and levels aren't settled. That charge may be the lowest in mid-gap, so the energy there isn't settled.", "These numbers aren't settled, and are only for information. With the Fermi level at the valence-band top, the formation energy came out at 1.72 eV at a charge of +2.", "O₂ is taken as no richer than at 1000 K and 1 bar, and all else is at 0 K. With the Fermi level near enough to the valence-band top its energy may be below zero, and if so it would form until it had pushed the Fermi level back.", "The size correction reaches 1.9 eV, so the energy at a charge of +4 is less sure. Its structure at a charge of +2 isn't described here, and may differ by bonds that are broken or made. No charge more positive than +4 was calculated, though it may reach one, so a level may be missing, and the formation energy too high. At a charge of +4 it has moved so far that it is really an interstitial beside a vacancy. Only the nearest neighbours are listed, so longer bonds may be left out. HSE06 often makes so wide a gap too narrow, by a few tenths of an eV or, in the widest, by over 2 eV, so levels may lie further from one edge or both than is given, and one just inside the true gap may be missed. The edges' error also passes into the formation energies of charged states, and of those with a shallow or localised carrier.", "At one or more charges, the potentials at the distant atoms, on which the correction for the supercell's size is aligned, disagree among themselves. So that correction is unusually uncertain there, and the values that it's likeliest to spoil aren't given.", "With two or more holes, this defect may have a lower structure than the search found, since the atoms around it can then bond or move in more ways than were tried. So the values that this is likeliest to change aren't given, and the others are for the structures that were found."]}, "run_times": {"this_property": ["Our DFT code, r²SCAN single point (28 atoms, 24 k-points): 24 s on 4 vCPUs (AMD EPYC).", "Our DFT code, HSE06 single point with band energies (28 atoms, 18 k-points, bands at 3 k-points): 4.6 min on 16 vCPUs (AMD EPYC).", "Our DFT code, r²SCAN single point with band energies (28 atoms, 48 k-points, bands at 4 k-points): 13 s on 16 vCPUs (AMD EPYC).", "Our DFT code, r²SCAN DFPT Γ-point phonons, permittivity and Born charges with their ground state (28 atoms, 24 k-points, further k-points of its own for the field's response): 83 s on 16 vCPUs (AMD EPYC).", "pydefect, finite-size charge corrections, 35 runs: 2 to 4 s each on 4 vCPUs (AMD EPYC), summing to 99 s.", "Our DFT code, r²SCAN single point, 8 runs (84 atoms, 1 k-point): from 27 s to 78 s (spin-polarised, charged cell) on 4 vCPUs (Intel Xeon), summing to 6.6 min.", "Its runs, timed or not, include those on the perfect crystal, and any on an element, but not those behind its hull of competing phases."]}}